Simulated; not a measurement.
{"material": "amorphous Ba₀.₆Si₀.₄O₁.₄ on 4H-SiC", "family": "amorphous insulators on GaN and silicon carbide", "design": {"channel": "4H-SiC", "host": "Ba", "guest": "Si", "share": 0.4, "nitrogen": 0}, "what": "one cell of amorphous Ba₀.₆Si₀.₄O₁.₄", "formula": "Ba25O59Si17", "method": "Quenched from the melt with the learned potential PET-MAD, which also gave the vibrations, and relaxed with its cell in r²SCAN (our DFT code). The gap with vibrations is from one snapshot, so its difference from the gap at rest is noisy. A gap is at Γ. It passes over one filled level for every 20 anions, and up to as many empty ones that are spread over fewer than ten atoms. The optical permittivity is from r²SCAN in VASP.", "check_against_measurements": {"summary": "Barriers for holes were compared with 18 photoemission values from three groups, mostly of simple oxides on GaN. A change of insulator within one group's values was 0.63 eV off, against 1.03 eV for predicting no change, but among the metal oxides alone it was hardly better than predicting no change. Barriers for electrons failed the same check (1.6 eV off, no better than no change), and oxynitrides, the interface's own dipole and the other properties are unchecked.", "properties": {"barrier for holes": {"bar": "missed, with an error in a change of 0.63 eV, where 0.5 was allowed and predicting no change gives 1.03", "least_change_taken_as_resolved": "0.65 eV"}}, "failed": {"barrier for electrons": "an error in a change of 1.63 eV, against a bar of 0.50 and 1.60 for predicting no change"}}, "known_limit": "Against 12 measured cases on GaN and SiC, ten of this method's conduction edges were within about 0.8 eV, as often high as low. MgO's was about 3 eV too low, and that of an oxide of Al and Ti 1.5 eV too high. So a change in the barrier for electrons between insulators was no better than predicting none.", "caveats": ["By our own rule, a cell is partly crystallised if its cations' strongest Bragg peak is over half a perfect crystal's. Glassy ones have 0.15 to 0.4 of it, and some lie between.", "The hybrid's gaps of these glasses can miss those of real films by about 2 eV either way. Silica's is 9.9 eV against a measured 8.9 (Afanas'ev and Stesmans, 2000), and MgO's barriers on GaN are 2.3 eV for holes and 0.1 for electrons, against a measured 1.2 and 2.8 (Supardan and colleagues, 2019)."], "quench_ps": 13.8, "partly_crystallised": false, "density_g_cm3": 4.371, "optical_permittivity_zz": 2.87, "gap_ev": {"r2scan": 3.618, "hse06": 4.539, "dielectric_dependent_pbe0": 6.114, "dielectric_dependent_pbe0_with_vibrations": 6.058}, "cations": {"Ba": {"anions_around": 6.48, "median_bond_angstrom": 2.754}, "Si": {"anions_around": 4.0, "median_bond_angstrom": 1.629}}, "largest_force_left_ev_angstrom": 0.019, "structure_from_learned_potential": {"lattice_angstrom": [[12.264, 0.0, 0.0], [0.0, 12.264, 0.0], [0.0, 0.0, 12.264]], "sites_fractional": [["O", 0.7781, 0.0594, 0.2903], ["O", 0.1038, 0.8378, 0.6954], ["O", 0.9544, 0.7333, 0.5665], ["O", 0.6886, 0.2484, 0.3195], ["Si", 0.4839, 0.4048, 0.5997], ["O", 0.1625, 0.0215, 0.5991], ["O", 0.9063, 0.2378, 0.3392], ["O", 0.2776, 0.1422, 0.7865], ["O", 0.3141, 0.1978, 0.2333], ["Ba", 0.8282, 0.4303, 0.2977], ["Ba", 0.0913, 0.0449, 0.8057], ["O", 0.322, 0.6548, 0.9747], ["O", 0.439, 0.6839, 0.4621], ["Ba", 0.5743, 0.1576, 0.5164], ["O", 0.652, 0.7944, 0.626], ["O", 0.2104, 0.9111, 0.9607], ["Ba", 0.2232, 0.61, 0.5159], ["O", 0.8212, 0.6953, 0.3969], ["Si", 0.4738, 0.9482, 0.2995], ["O", 0.1482, 0.5643, 0.7221], ["Ba", 0.1671, 0.8731, 0.3315], ["Si", 0.2035, 0.9036, 0.6315], ["Si", 0.9703, 0.8235, 0.6658], ["Ba", 0.51, 0.5846, 0.0703], ["O", 0.441, 0.0321, 0.8645], ["Ba", 0.4554, 0.8648, 0.5639], ["Ba", 0.3383, 0.0768, 0.0647], ["Si", 0.4206, 0.6898, 0.3309], ["O", 0.5447, 0.4706, 0.7065], ["O", 0.7567, 0.4135, 0.7352], ["Si", 0.6123, 0.7365, 0.7393], ["O", 0.4756, 0.2831, 0.6477], ["O", 0.637, 0.4799, 0.9046], ["Si", 0.1244, 0.9122, 0.0607], ["Ba", 0.8097, 0.8347, 0.9345], ["O", 0.9224, 0.9402, 0.6329], ["Ba", 0.6327, 0.611, 0.4857], ["Ba", 0.7758, 0.9026, 0.4742], ["Si", 0.3539, 0.3429, 0.0395], ["Si", 0.712, 0.4078, 0.9982], ["O", 0.0112, 0.1713, 0.971], ["Ba", 0.6596, 0.1234, 0.1154], ["O", 0.4555, 0.2566, 0.0565], ["O", 0.928, 0.7636, 0.7742], ["Si", 0.9355, 0.5227, 0.0212], ["Ba", 0.4163, 0.8277, 0.91], ["Ba", 0.8517, 0.2399, 0.8209], ["Ba", 0.4818, 0.3523, 0.2853], ["O", 0.0295, 0.2305, 0.7118], ["O", 0.1882, 0.141, 0.3972], ["O", 0.5608, 0.9614, 0.3983], ["O", 0.8422, 0.4345, 0.9731], ["O", 0.694, 0.2812, 0.9678], ["O", 0.6289, 0.7972, 0.8546], ["O", 0.0059, 0.9529, 0.9988], ["O", 0.5131, 0.6118, 0.2759], ["O", 0.1045, 0.7922, 0.1135], ["O", 0.9227, 0.531, 0.4907], ["O", 0.1561, 0.0016, 0.1522], ["O", 0.4361, 0.8192, 0.2891], ["Ba", 0.111, 0.7028, 0.8835], ["Ba", 0.2032, 0.5811, 0.1333], ["O", 0.364, 0.388, 0.9129], ["O", 0.3554, 0.0082, 0.3392], ["Si", 0.6606, 0.4924, 0.7708], ["O", 0.5057, 0.9969, 0.1818], ["O", 0.3971, 0.2057, 0.4258], ["Si", 0.3121, 0.1385, 0.3494], ["Si", 0.3641, 0.0453, 0.7582], ["O", 0.9513, 0.9336, 0.3149], ["O", 0.3683, 0.4422, 0.1277], ["Si", 0.9387, 0.0708, 0.015], ["O", 0.6755, 0.4459, 0.1179], ["O", 0.4813, 0.7137, 0.7314], ["O", 0.2469, 0.8258, 0.5364], ["O", 0.4302, 0.0646, 0.6469], ["O", 0.2947, 0.6598, 0.3026], ["O", 0.2333, 0.2871, 0.046], ["O", 0.0462, 0.5003, 0.9519], ["Ba", 0.1455, 0.3366, 0.8639], ["Ba", 0.9378, 0.5447, 0.7032], ["O", 0.0417, 0.6801, 0.377], ["O", 0.7859, 0.1316, 0.4866], ["Si", 0.8714, 0.9862, 0.2261], ["O", 0.8971, 0.6477, 0.0005], ["Ba", 0.9187, 0.7259, 0.2017], ["O", 0.8251, 0.0605, 0.9508], ["Ba", 0.5118, 0.2503, 0.8498], ["Ba", 0.1004, 0.212, 0.1987], ["Si", 0.7914, 0.1754, 0.3615], ["Ba", 0.3493, 0.5533, 0.7855], ["O", 0.2964, 0.9236, 0.7325], ["O", 0.5594, 0.4139, 0.4922], ["O", 0.8087, 0.9014, 0.1491], ["O", 0.3615, 0.4524, 0.587], ["Ba", 0.272, 0.2324, 0.5927], ["O", 0.9551, 0.5031, 0.1515], ["O", 0.6871, 0.6198, 0.7408], ["Si", 0.9366, 0.657, 0.4535], ["Ba", 0.0009, 0.1329, 0.5249], ["O", 0.9241, 0.0839, 0.1475]]}, "structure_after_r2scan": {"lattice_angstrom": [[12.175, -0.031, -0.293], [-0.031, 12.376, -0.052], [-0.293, -0.052, 12.247]], "sites_fractional": [["O", 0.7766, 0.0602, 0.2831], ["O", 0.1076, 0.8405, 0.6975], ["O", 0.9493, 0.7393, 0.5663], ["O", 0.6835, 0.2466, 0.3148], ["Si", 0.4771, 0.4046, 0.5976], ["O", 0.1682, 0.0206, 0.6006], ["O", 0.9039, 0.2372, 0.3371], ["O", 0.2908, 0.1395, 0.7916], ["O", 0.3118, 0.2, 0.2335], ["Ba", 0.8316, 0.4288, 0.2936], ["Ba", 0.0981, 0.0488, 0.8085], ["O", 0.3249, 0.6543, 0.9733], ["O", 0.444, 0.6843, 0.463], ["Ba", 0.5781, 0.16, 0.5215], ["O", 0.6523, 0.79, 0.6315], ["O", 0.2099, 0.9097, 0.9641], ["Ba", 0.2215, 0.614, 0.5125], ["O", 0.8142, 0.7086, 0.3899], ["Si", 0.4742, 0.9495, 0.2999], ["O", 0.1427, 0.5635, 0.7246], ["Ba", 0.1705, 0.8813, 0.3322], ["Si", 0.2076, 0.9031, 0.6356], ["Si", 0.9716, 0.8272, 0.6669], ["Ba", 0.5103, 0.5721, 0.0694], ["O", 0.4533, 0.0285, 0.8771], ["Ba", 0.4588, 0.8662, 0.5642], ["Ba", 0.3371, 0.079, 0.0628], ["Si", 0.4174, 0.6929, 0.3322], ["O", 0.5394, 0.4718, 0.7056], ["O", 0.7538, 0.4125, 0.7329], ["Si", 0.6104, 0.7323, 0.7416], ["O", 0.4749, 0.2841, 0.6467], ["O", 0.6399, 0.4758, 0.903], ["Si", 0.1236, 0.9142, 0.0608], ["Ba", 0.8145, 0.8329, 0.9315], ["O", 0.9244, 0.9438, 0.6346], ["Ba", 0.6372, 0.6075, 0.4892], ["Ba", 0.7718, 0.904, 0.4698], ["Si", 0.3529, 0.3407, 0.0379], ["Si", 0.7207, 0.4067, 0.9961], ["O", 0.0052, 0.1695, 0.9697], ["Ba", 0.6561, 0.119, 0.1041], ["O", 0.4576, 0.2583, 0.0591], ["O", 0.9323, 0.7672, 0.7739], ["Si", 0.942, 0.5234, 0.0225], ["Ba", 0.4232, 0.8258, 0.9178], ["Ba", 0.8486, 0.236, 0.8148], ["Ba", 0.4799, 0.3447, 0.2881], ["O", 0.0296, 0.2259, 0.7128], ["O", 0.1869, 0.1348, 0.3912], ["O", 0.5626, 0.9665, 0.402], ["O", 0.8503, 0.4329, 0.97], ["O", 0.7003, 0.2808, 0.9668], ["O", 0.6282, 0.7902, 0.8598], ["O", 0.0046, 0.9545, 0.994], ["O", 0.5026, 0.6152, 0.2707], ["O", 0.1034, 0.797, 0.115], ["O", 0.89, 0.5411, 0.4964], ["O", 0.1567, 0.0058, 0.1512], ["O", 0.4338, 0.822, 0.2947], ["Ba", 0.1152, 0.706, 0.8861], ["Ba", 0.2063, 0.5829, 0.1329], ["O", 0.3654, 0.3918, 0.9149], ["O", 0.3558, 0.0099, 0.3343], ["Si", 0.6592, 0.4906, 0.7702], ["O", 0.505, 0.9931, 0.1818], ["O", 0.3961, 0.2022, 0.4297], ["Si", 0.3107, 0.1373, 0.3473], ["Si", 0.3765, 0.0425, 0.7665], ["O", 0.9543, 0.9408, 0.3179], ["O", 0.362, 0.4373, 0.13], ["Si", 0.9341, 0.0689, 0.0107], ["O", 0.6895, 0.4475, 0.1153], ["O", 0.4781, 0.7119, 0.729], ["O", 0.2478, 0.8255, 0.5411], ["O", 0.4447, 0.0633, 0.6596], ["O", 0.2869, 0.6685, 0.308], ["O", 0.2341, 0.2793, 0.0344], ["O", 0.0543, 0.5048, 0.9583], ["Ba", 0.1427, 0.3479, 0.8558], ["Ba", 0.9288, 0.5524, 0.7071], ["O", 0.0325, 0.666, 0.3854], ["O", 0.7863, 0.1311, 0.4816], ["Si", 0.8716, 0.9876, 0.2243], ["O", 0.8995, 0.6455, 0.9996], ["Ba", 0.9209, 0.7256, 0.2024], ["O", 0.818, 0.0568, 0.9443], ["Ba", 0.5097, 0.254, 0.8505], ["Ba", 0.0982, 0.2138, 0.1899], ["Si", 0.7885, 0.175, 0.3569], ["Ba", 0.3482, 0.5543, 0.7832], ["O", 0.3053, 0.9238, 0.7372], ["O", 0.5507, 0.4144, 0.4922], ["O", 0.8105, 0.8992, 0.1466], ["O", 0.3521, 0.4479, 0.5843], ["Ba", 0.2738, 0.2234, 0.594], ["O", 0.9637, 0.5044, 0.1536], ["O", 0.6865, 0.6171, 0.7443], ["Si", 0.9235, 0.6607, 0.4555], ["Ba", 0.0016, 0.1258, 0.5196], ["O", 0.9222, 0.0821, 0.1436]]}, "run_times": ["r²SCAN and HSE06 on the channel's crystal in our DFT code (8 atoms): 8 s on 16 vCPUs (Intel Xeon).", "melt, quench and vibrations of the glass with PET-MAD, 6 runs (101 atoms): 2,441 to 2,555 s each on 4 vCPUs (AMD EPYC).", "r²SCAN relaxation of the glass in our DFT code, 6 runs (101 atoms): 226 to 687 s each on 16 vCPUs (AMD EPYC, Intel Xeon).", "levels of the glass in our DFT code, once with HSE06 and twice with dielectric-dependent PBE0, 6 runs (101 atoms): 217 to 261 s each on 16 vCPUs (AMD EPYC).", "melt and quench of the insulator on the channel with PET-MAD, 10 runs (276 atoms): 920 to 2,690 s each on 16 vCPUs (AMD EPYC, Intel Xeon).", "r²SCAN relaxation of the stack in our DFT code, 10 runs (372 atoms): 213 to 1,163 s each on 16 vCPUs (AMD EPYC, Intel Xeon)."]}